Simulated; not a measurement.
{"subject": "Diffusion of one Mg adatom on Ag(100)", "series": ["Adatoms on Ag(100), in which the adatom changes", "Mg adatoms on metals' fcc (100) faces, in which the substrate's metal changes"], "substrate": "The cell has Ag₈₀ and one adatom, in 11.53 × 11.53 Å at 90°, and is 23.7 Å high. It was cut from the fcc crystal (a = 4.077 Å in r²SCAN+rVV10), with close-packed rows along x, and its lowest 32 atoms are held. The clean slab was relaxed in each semilocal method, also from one random shake, which found nothing lower by over 0.02 eV. No other reconstruction was tried, whatever the real face does.", "method": {"r²SCAN+rVV10": "Plane-wave PAW in the DFT code, with a cutoff of 450 eV (the middle of a smooth one), 3 × 3 k-points centred on Γ, Gaussian smearing of 0.15 eV extrapolated to zero, and a dipole correction. Sites and saddles were run without spin, unless a test of each found a lower magnetic state. Each site and saddle is converged to 0.03 eV/Å on DFT's own forces, and each saddle's DFT curvature along its path is negative or nearly zero, unless a doubt says otherwise. Forces had an SCF tolerance of 1e-6 eV an atom, which is looser than the default. Each energy had the default, and the program's search for lower electronic states.", "PBEsol": "Converged in the same way at its own lattice constant (-0.6%), with a cutoff of 420 eV. Its points began at r²SCAN+rVV10's, and it had no search of its own for other sites or paths.", "RPBE": "Converged in the same way at its own lattice constant (+3.3%), with a cutoff of 420 eV. Its points began at r²SCAN+rVV10's, and it had no search of its own for other sites or paths.", "search": "The learned potential PET-MAD-S v1.6.0, corrected to this case's 14 r²SCAN+rVV10 points, proposed the structures. From 4 unlike places it found 1 site and traced 1 path between sites, and 2 exchanges with one surface atom, of which DFT followed the lowest if it came within about 0.6 eV of the hops. Every energy here is DFT's, but which sites a saddle joins, and the stability of each point in other directions, rest on that corrected potential.", "left_out": "The energies have no zero-point or thermal part, and no spin–orbit coupling. The cell is neutral, and the surface has no defects but those named."}, "known_errors": ["Against 87 measured barriers on flat faces, mostly of metals, r²SCAN+rVV10's median error is 26% (0.08 eV), more often too high than too low, which misses our mark of 20%. Between cases that share an adatom or a substrate and differ by over 0.1 eV, it has the right order in 169 of 186 pairs, with a mean error of 47% of the mean difference. The measurements have errors too, and those of different laboratories sometimes differ severalfold. On the 67 that all three have, the median errors are 25% in r²SCAN+rVV10, 26% in PBEsol and 19% in RPBE.", "Against 26 measured adsorption energies of metal atoms, nearly all on metals, r²SCAN+rVV10's median error is 26% (0.53 eV; always guessing the measured median gives 15%), and it binds too strongly in 21. That misses our mark of 10%.", "A harder search from other starts, begun on another potential, was made for 24 random cases of this sort. It changed none of 31 barriers by over 0.03 eV, and 2 more had a value in only one of the searches. Rearranged structures are only met by chance, and it met one over 0.1 eV below the usual search's lowest in 1 of those cases. In one its lowest site was 1.6 eV (20%) higher.", "In 15 random cases on flat metals, two more layers with a finer k-mesh and more vacuum changed barriers by a mean of 0.01 eV (2% of their mean size) and at most 0.03 eV, and adsorption energies by a mean of 0.04 eV (1% or less of their mean size) and at most 0.14 eV. In 1 case the larger cell gave no barrier. In one more the two cells' lowest sites were unlike structures, 2.8 eV apart.", "In 11 random cases on flat metals, a wider cell changed barriers by a mean of 0.01 eV (3% of their mean size) and at most 0.07 eV, and adsorption energies by a mean of 0.04 eV (1% of their mean size) and at most 0.11 eV. In one more the two cells' lowest sites were unlike structures, 1.1 eV apart."], "meanings": "An adsorption energy is from the clean slab and the free atom, and is negative where the atom binds. A barrier for hopping is the highest saddle on the lowest route that was found from the adatom's lowest site to a copy of it, less that site's energy. A structure counts as rearranged, and not as a site, if an atom of the slab has left its place, or if the adatom lies over 2 Å below where it would touch the slab from above (by covalent radii). In an exchange the adatom takes a surface atom's place, and that atom becomes the adatom. Its barrier also counts from the lowest site.", "energies_eV": {"barrier for hopping, in the easiest direction": {"r²SCAN+rVV10": 0.359, "PBEsol": 0.392, "RPBE": 0.347}, "barrier for exchange with a surface atom": {"r²SCAN+rVV10": 0.611, "PBEsol": 0.639, "RPBE": 0.32}, "adsorption energy": {"r²SCAN+rVV10": -1.701, "PBEsol": -1.734, "RPBE": -1.115}}, "agreement_between_methods": ["The barrier for hopping spans 0.045 eV among these 3 methods, or 12% of their mean size.", "The adsorption energy spans 0.619 eV among these 3 methods, or 41% of their mean size.", "Of the easiest hop and exchange, the easiest hop is lower in r²SCAN+rVV10 and PBEsol, while exchange is lower in RPBE.", "They agree on the sign of each energy that more than one of them gives."], "rates_per_second": {"about": "At 25, 100, 250 and 400 °C, for crossing one copy of that saddle from the site that its barrier counts from, by transition-state theory with no tunnelling or recrossing. Every method takes r²SCAN+rVV10's prefactors, which treat the adatom alone, on a held slab, as a quantum harmonic oscillator. The prefactors haven't been checked against measurements, and an error of 0.1 eV in a barrier changes a rate 49-fold at 25 °C and 5.6-fold at 400 °C.", "hopping, in the easiest direction": {"prefactor": "5.2e12, 5.2e12, 5.1e12, 5.1e12 (from vibrations of 4.3, 4.3 and 5.5 THz at the site, and 3.5 and 5.7 THz across the saddle)", "r²SCAN+rVV10": "4.4e6, 7.3e7, 1.8e9, 1.0e10", "PBEsol": "1.2e6, 2.6e7, 8.6e8, 5.9e9", "RPBE": "7.1e6, 1.1e8, 2.3e9, 1.3e10", "fastest_over_slowest": "5.8, 4.1, 2.7, 2.2"}, "exchange with a surface atom": {"prefactor": "5.2e12, 5.2e12, 5.1e12, 5.1e12 (assumed to be that for hopping in the easiest direction, so these rates may be tenfold off or more)", "r²SCAN+rVV10": "2.4e2, 2.9e4, 6.7e6, 1.4e8", "PBEsol": "8.2e1, 1.2e4, 3.6e6, 8.4e7", "RPBE": "2.0e7, 2.5e8, 4.2e9, 2.1e10", "fastest_over_slowest": "2.5e5, 2.0e4, 1.2e3, 2.4e2"}}, "routes_in_r²SCAN+rVV10": {"barrier for hopping, in the easiest direction": "Routes of this height span the whole plane. On the corrected potential one of them has 1 move, of 2.9 Å, and advances by (0.0, 2.9) Å.", "barrier for exchange with a surface atom": "On the corrected potential the Ag atom that is pushed out ends 4.1 Å from where the adatom was."}, "sites_and_saddles_in_r²SCAN+rVV10": {"lowest site": {"place": "a fourfold hollow", "nearest_neighbours_A": "2 Ag at 2.73, 2 Ag at 2.74", "height_over_the_clean_slab's_outermost_atom_A": 1.81, "most_displaced_atom_of_the_slab": "Ag, by 0.05 Å", "adatom's_Bader_charge_e": 1.09, "adatom's_Hirshfeld_moment_muB": 0.0, "change_in_the_work_function_eV": -0.32, "atoms_around_the_adatom_A": "Mg 0.00 0.00 0.00; Ag -1.47 1.47 -1.78; Ag -1.47 -1.47 -1.78; Ag 1.47 1.47 -1.78; Ag 1.47 -1.47 -1.78; Ag 0.00 0.00 -3.83"}, "saddle of the hop": {"energy_over_the_lowest_site_eV": 0.359, "place": "a bridge", "nearest_neighbours_A": "2 Ag at 2.65", "height_over_the_clean_slab's_outermost_atom_A": 2.19, "most_displaced_atom_of_the_slab": "Ag, by 0.04 Å", "adatom's_Bader_charge_e": 0.81, "adatom's_Hirshfeld_moment_muB": 0.0, "change_in_the_work_function_eV": -0.33, "adatom's_rough_share_of_the_motion_along_the_path": 0.97, "atoms_around_the_adatom_A": "Mg 0.00 0.00 0.00; Ag 1.48 0.00 -2.20; Ag -1.48 0.00 -2.20; Ag -1.44 -2.86 -2.16; Ag 1.44 -2.86 -2.16; Ag -1.44 2.86 -2.16; Ag 1.44 2.86 -2.16"}, "saddle of the exchange": {"energy_over_the_lowest_site_eV": 0.611, "nearest_neighbours_A": "1 Ag at 2.62, 2 Ag at 2.63, 1 Ag at 2.88", "height_over_the_clean_slab's_outermost_atom_A": 1.26, "most_displaced_atom_of_the_slab": "Ag, by 1.60 Å, with its neighbours 1 Mg at 2.62, 2 Ag at 2.63, 1 Ag at 2.92, 1 Ag at 3.01 Å", "adatom's_Bader_charge_e": 1.27, "adatom's_Hirshfeld_moment_muB": 0.0, "change_in_the_work_function_eV": -0.16, "adatom's_rough_share_of_the_motion_along_the_path": 0.31, "atoms_around_the_adatom_A": "Mg 0.00 0.00 0.00; Ag -1.84 -1.84 -0.24; Ag -1.08 2.02 -1.30; Ag 2.02 -1.08 -1.30; Ag 1.84 1.84 -1.23; Ag 0.42 0.41 -3.21; Ag -2.43 0.48 -3.25; Ag 0.48 -2.44 -3.25"}, "end of the exchange": {"energy_over_the_lowest_site_eV": -0.03, "nearest_neighbours_A": "1 Ag at 2.73, 1 Ag at 2.86, 2 Ag at 2.87, 1 Ag at 2.91, 1 Ag at 2.92, 2 Ag at 2.98, 1 Ag at 3.00", "height_over_the_clean_slab's_outermost_atom_A": 0.11, "most_displaced_atom_of_the_slab": "Ag, by 2.74 Å, with its neighbours 1 Mg at 2.73, 3 Ag at 2.74 Å", "place": "in the place of the atom that it pushed out", "adatom's_Bader_charge_e": 1.48, "adatom's_Hirshfeld_moment_muB": 0.0, "change_in_the_work_function_eV": -0.15, "atoms_around_the_adatom_A": "Mg 0.00 0.00 0.00; Ag -1.52 -1.52 1.69; Ag 1.38 1.38 -2.09; Ag -0.06 2.87 -0.13; Ag 2.87 -0.06 -0.13; Ag -1.49 1.37 -2.10; Ag 1.37 -1.49 -2.10; Ag -2.97 -0.03 -0.09; Ag -0.03 -2.98 -0.09; Ag -1.49 -1.49 -2.13; Ag 2.82 2.82 -0.11; Ag 2.83 -2.93 -0.12; Ag -2.93 2.83 -0.12; Ag -0.05 -0.05 -4.15"}}, "clean_surface": {"work_function_eV": {"r²SCAN+rVV10": 4.29, "PBEsol": 4.39, "RPBE": 4.06}, "top_layer's_d_band_centre_from_the_Fermi_level_eV": {"r²SCAN+rVV10": {"Ag": -4.38}}}, "free_atom": {"moment_muB": {"r²SCAN+rVV10": 0.0, "PBEsol": 0.0, "RPBE": 0.0}}, "run_times": ["r²SCAN+rVV10 relaxation of a bulk metal in the DFT code (1 atoms): 8 s on 8 vCPUs (AMD EPYC).", "r²SCAN+rVV10 relaxation of a clean slab (80 atoms): 456 s on 16 vCPUs (AMD EPYC).", "search for sites and paths on the learned potential PET-MAD-S v1.6.0 (81 atoms): 113 s on 8 vCPUs (Intel Xeon).", "r²SCAN+rVV10 single points that steer the search in the DFT code, 2 runs (81 atoms): 16 to 21 s each on one H100.", "search for sites and paths on the learned potential PET-MAD-S v1.6.0, corrected to the DFT points so far, 2 runs (81 atoms): 207 to 283 s each on 8 vCPUs (AMD EPYC).", "r²SCAN+rVV10 points that settle a minimum, and its search for lower states, in the DFT code, 2 runs (81 atoms): 39 to 42 s each on one H100.", "r²SCAN+rVV10 points that settle a saddle, and its search for lower states, in the DFT code, 2 runs (81 atoms): 47 s each on one H100.", "r²SCAN+rVV10 single point of a clean slab, with the search for lower states, in the DFT code (80 atoms): 440 s on 16 vCPUs (AMD EPYC).", "r²SCAN+rVV10 states of a free atom in the DFT code (1 atoms): 36 s on 8 vCPUs (AMD EPYC).", "r²SCAN+rVV10 single points for the adatom's vibrations in the DFT code, 2 runs (81 atoms): 21 to 30 s each on one H100.", "PBEsol relaxation of a bulk metal in the DFT code (1 atoms): 8 s on 8 vCPUs (AMD EPYC).", "PBEsol relaxation of a clean slab, 2 runs (80 atoms): 26 to 237 s each on 16 vCPUs (AMD EPYC).", "PBEsol single point of a clean slab, with the search for lower states, in the DFT code (80 atoms): 247 s on 16 vCPUs (AMD EPYC).", "PBEsol states of a free atom in the DFT code (1 atoms): 6 s on 8 vCPUs (AMD EPYC).", "PBEsol points that settle a minimum, and its search for lower states, in the DFT code (81 atoms): 29 s on one H100.", "PBEsol points that settle a saddle, and its search for lower states, in the DFT code, 2 runs (81 atoms): 34 to 36 s each on one H100.", "RPBE relaxation of a bulk metal in the DFT code (1 atoms): 8 s on 8 vCPUs (AMD EPYC).", "RPBE relaxation of a clean slab, 2 runs (80 atoms): 24 to 261 s each on 16 vCPUs (AMD EPYC).", "RPBE single point of a clean slab, with the search for lower states, in the DFT code (80 atoms): 280 s on 16 vCPUs (AMD EPYC).", "RPBE states of a free atom in the DFT code (1 atoms): 7 s on 8 vCPUs (AMD EPYC).", "RPBE points that settle a minimum, and its search for lower states, in the DFT code (81 atoms): 31 s on one H100.", "RPBE points that settle a saddle, and its search for lower states, in the DFT code, 2 runs (81 atoms): 32 to 42 s each on one H100."]}